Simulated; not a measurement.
{"formula": "Sc2SiSe", "space_group": "Cmcm", "property": "vacancy", "of": {"defect": "Sc vacancy", "site": ["Sc", "4c", 0, 0.3306, 0.25], "charge": 0}, "method": {"name": "r²SCAN supercell, relaxed in a fixed cell", "program": "dft", "known_error": "In 25 pure metals the vacancy's energy was 0.3 eV from the measured one on average and up to 1.1 eV off; no alloy or metallic compound was checked, and of magnetic compounds only two oxides, whose O vacancies were 0.3 and 0.9 eV too high."}, "notes": ["It is in a supercell of 72 atoms that repeats every 11.3 Å.", "In the compound the chemical potential of Sc is at most its element's, and wherever it is lower, the vacancy costs less by as much.", "An element's sites are numbered in the order in which the structure lists them."], "values": {"formation_energy_with_its_atom_put_in_its_element_eV": 1.76, "the_same_with_no_atom_moved_eV": 1.9, "element_as": "hcp Sc (space group P6_3/mmc, ferromagnetic in r²SCAN, unlike the real metal; the moments lower that metal by about 40 meV per Sc atom)", "change_of_net_moment_muB": 0.0}, "structure": {"cell": {"a": 3.881, "b": 21.044, "c": 3.757}, "sites": [["Sc", "4c", 0, 0.0634, 0.25], ["Sc", "4c", 0, 0.3306, 0.25], ["Si", "4c", 0, 0.46, 0.25], ["Se", "4c", 0, 0.1918, 0.25]], "relaxed_in": "r²SCAN", "starting_structure": "a calculated one from the Alexandria database"}, "ground_state": {"method": "r²SCAN", "program": "dft", "energy_above_hull_meV_per_atom": 4, "magnetic_order": "none"}, "notes_on_the_results": {"notes": ["Of the sites that DFT relaxed, the cheapest is Sc2.", "Relaxing moves the nearest atoms: 1 Si by 0.11 Å outwards; 5 Se by 0.01 Å outwards.", "A learned potential (PET-OMat) gave DFT its first guess, and found no other low minimum by pushing the atoms around this vacancy. A further site was relaxed only with that potential, which puts Sc1 higher, though it can misrank them."]}, "run_times": {"this_property": ["The learned potential PET-OMat, relaxations of a supercell with a vacancy (71 atoms, 2 defect positions): 30 s on 16 vCPUs (AMD EPYC).", "r²SCAN relaxation in a fixed cell, 2 runs (16 k-points): 47 s (72 atoms, 4 steps) and 76 s (71 atoms, 5 steps) on 16 vCPUs (AMD EPYC).", "r²SCAN single point, 4 runs: from 14 s (8 atoms, 144 k-points) to 4.5 min (71 atoms, 16 k-points, spin-polarised) on 4 vCPUs, summing to 10 min.", "r²SCAN single point, 2 runs: 12 s (8 atoms, 1,125 k-points) and 3.0 min (71 atoms, 5×5×5 k-mesh) on 16 vCPUs (AMD EPYC).", "Together these used 2.2 vCPU-hours.", "Its runs, timed or not, include those on the perfect crystal, but not any shared ones behind its element's energy."]}}